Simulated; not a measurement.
{"series": "Capture at the (-2/-3) level of Be_Ga in β-Ga₂O₃, alone and with a neighbouring defect", "what_changes": "the neighbour", "about": "These values are gathered from the members' own records, and the series may have further members that aren't given here. A pair of members is compared in the methods that have both. The methods disagree on it if two put it in opposite orders, each by more than any stated margin, and it's otherwise too close to tell if one is within that margin. Signs are counted likewise. A percentage is null where the mean size is within the margin. Agreement between methods doesn't show that they're right.", "quantities": [{"quantity": "the level above the valence band, in eV", "methods_and_checks": ["DFT, in supercells of 120 to 224 sites, with the screened hybrid HSE06, r²SCAN with 1/ε∞ of exact exchange (DD-r²SCAN), the middle-range hybrid HISS and plain r²SCAN. Each has its own band edges and its own curves, along the line between the two charges' minima. A small v is a vacancy. HSE06's levels passed their lab check, missing 55 measured ones, mostly in Si, Ge and GaN, by 0.13 eV on average (10% of the gap), while HISS's and r²SCAN's failed it. HSE06's differences within a host missed by 0.14 eV, nearly their own mean size, its only three in oxides were about 0.4 eV too shallow, and no gate oxide or silicon nitride was checked."], "members": [{"member": "Be_Ga–v_Ga", "note": "It lies on site 1 of Ga's 2 kinds (4 O at a mean 1.84 Å in the crystal) and site 1 of Ga's 2 kinds (4 O at a mean 1.84 Å in the crystal). Its own record has further notes.", "HSE06": 2.42, "DD-r²SCAN": 3.28, "HISS": 3.12, "r²SCAN": 1.56}, {"member": "Be_Ga–Li_Ga", "note": "It lies on site 1 of Ga's 2 kinds (4 O at a mean 1.84 Å in the crystal) and site 2 of Ga's 2 kinds (6 O at a mean 2.00 Å in the crystal). Its own record has further notes.", "HSE06": 2.29, "DD-r²SCAN": 3.11, "HISS": 2.93, "r²SCAN": 1.52}], "agreement": {"margin": 0.03, "all methods": {"on_each_member's_sign": {"agree": 2, "disagree": 0}, "on_each_pair's_order": {"agree": 1, "disagree": 0}}, "DD-r²SCAN against HSE06": {"on_each_member's_sign": {"agree": 2, "disagree": 0}, "on_each_pair's_order": {"agree": 1, "disagree": 0}, "mean_difference": 0.84, "mean_absolute_difference_as_percent_of_the_mean_size": 35.7, "mean_absolute_difference_in_changes_between_members_as_percent_of_their_mean_size": 30.8}, "HISS against HSE06": {"on_each_member's_sign": {"agree": 2, "disagree": 0}, "on_each_pair's_order": {"agree": 1, "disagree": 0}, "mean_difference": 0.67, "mean_absolute_difference_as_percent_of_the_mean_size": 28.5, "mean_absolute_difference_in_changes_between_members_as_percent_of_their_mean_size": 46.2}, "r²SCAN against HSE06": {"on_each_member's_sign": {"agree": 2, "disagree": 0}, "on_each_pair's_order": {"agree": 1, "disagree": 0}, "mean_difference": -0.815, "mean_absolute_difference_as_percent_of_the_mean_size": 34.6, "mean_absolute_difference_in_changes_between_members_as_percent_of_their_mean_size": 69.2}}}, {"quantity": "the mean of the two charges' relaxation energies, in eV", "methods_and_checks": ["DFT, in supercells of 120 to 224 sites, with the screened hybrid HSE06, r²SCAN with 1/ε∞ of exact exchange (DD-r²SCAN), the middle-range hybrid HISS and plain r²SCAN. Each has its own band edges and its own curves, along the line between the two charges' minima. A small v is a vacancy. These missed their lab check: 20 in HSE06, mostly in GaN, were too large by 0.17 eV on average (53% of their mean), as an offset and not a factor, though changes within a host were good to 28%."], "members": [{"member": "Be_Ga–v_Ga", "note": "It lies on site 1 of Ga's 2 kinds (4 O at a mean 1.84 Å in the crystal) and site 1 of Ga's 2 kinds (4 O at a mean 1.84 Å in the crystal). Its own record has further notes.", "HSE06": 1.26, "DD-r²SCAN": 1.36, "HISS": 1.42, "r²SCAN": 0.85}, {"member": "Be_Ga–Li_Ga", "note": "It lies on site 1 of Ga's 2 kinds (4 O at a mean 1.84 Å in the crystal) and site 2 of Ga's 2 kinds (6 O at a mean 2.00 Å in the crystal). Its own record has further notes.", "HSE06": 1.25, "DD-r²SCAN": 1.45, "HISS": 1.51, "r²SCAN": 0.93}], "agreement": {"margin": 0.03, "all methods": {"on_each_member's_sign": {"agree": 2, "disagree": 0}, "on_each_pair's_order": {"agree": 0, "disagree": 0, "too_close_to_tell": 1}}, "DD-r²SCAN against HSE06": {"on_each_member's_sign": {"agree": 2, "disagree": 0}, "on_each_pair's_order": {"agree": 0, "disagree": 0, "too_close_to_tell": 1}, "mean_absolute_difference_as_percent_of_the_mean_size": 12.0, "mean_absolute_difference_in_changes_between_members_as_percent_of_their_mean_size": null}, "HISS against HSE06": {"on_each_member's_sign": {"agree": 2, "disagree": 0}, "on_each_pair's_order": {"agree": 0, "disagree": 0, "too_close_to_tell": 1}, "mean_difference": 0.21, "mean_absolute_difference_as_percent_of_the_mean_size": 16.7, "mean_absolute_difference_in_changes_between_members_as_percent_of_their_mean_size": null}, "r²SCAN against HSE06": {"on_each_member's_sign": {"agree": 2, "disagree": 0}, "on_each_pair's_order": {"agree": 0, "disagree": 0, "too_close_to_tell": 1}, "mean_difference": -0.365, "mean_absolute_difference_as_percent_of_the_mean_size": 29.1, "mean_absolute_difference_in_changes_between_members_as_percent_of_their_mean_size": null}}}, {"quantity": "the classical barrier to capturing an electron, in eV, where the level is in the gap and the curves give one under 2.5", "methods_and_checks": ["DFT, in supercells of 120 to 224 sites, with the screened hybrid HSE06, r²SCAN with 1/ε∞ of exact exchange (DD-r²SCAN), the middle-range hybrid HISS and plain r²SCAN. Each has its own band edges and its own curves, along the line between the two charges' minima. A small v is a vacancy. These missed their lab check: half of 16 in HSE06 were 0.12 to 2.3 eV where the measured activation energy is under 0.09, so a high one doesn't show that the real capture is slow."], "members": [{"member": "Be_Ga–v_Ga", "note": "It lies on site 1 of Ga's 2 kinds (4 O at a mean 1.84 Å in the crystal) and site 1 of Ga's 2 kinds (4 O at a mean 1.84 Å in the crystal). Its own record has further notes. HSE06's rests on an extended curve.", "HSE06": 0.05}, {"member": "Be_Ga–Li_Ga", "note": "It lies on site 1 of Ga's 2 kinds (4 O at a mean 1.84 Å in the crystal) and site 2 of Ga's 2 kinds (6 O at a mean 2.00 Å in the crystal). Its own record has further notes.", "HSE06": 0.06, "r²SCAN": 0.03}]}, {"quantity": "the classical barrier to capturing a hole, in eV, where the level is in the gap and the curves give one under 2.5", "methods_and_checks": ["DFT, in supercells of 120 to 224 sites, with the screened hybrid HSE06, r²SCAN with 1/ε∞ of exact exchange (DD-r²SCAN), the middle-range hybrid HISS and plain r²SCAN. Each has its own band edges and its own curves, along the line between the two charges' minima. A small v is a vacancy. These missed their lab check: half of 16 in HSE06 were 0.12 to 2.3 eV where the measured activation energy is under 0.09, so a high one doesn't show that the real capture is slow."], "members": [{"member": "Be_Ga–v_Ga", "note": "It lies on site 1 of Ga's 2 kinds (4 O at a mean 1.84 Å in the crystal) and site 1 of Ga's 2 kinds (4 O at a mean 1.84 Å in the crystal). Its own record has further notes. HSE06's, DD-r²SCAN's and HISS's rest on an extended curve."}, {"member": "Be_Ga–Li_Ga", "note": "It lies on site 1 of Ga's 2 kinds (4 O at a mean 1.84 Å in the crystal) and site 2 of Ga's 2 kinds (6 O at a mean 2.00 Å in the crystal). Its own record has further notes. HSE06's, DD-r²SCAN's, HISS's and r²SCAN's rest on an extended curve."}]}]}